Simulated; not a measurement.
{"formula": "CrSb2", "space_group": "Pnnm", "property": "relaxed structure and ground state", "method": {"name": "PBE+U (U = 2.8 eV on Cr)", "program": "dft", "in_general": "The crystal is relaxed with density functional theory in a plane-wave PAW code, using PBE+U, with spin. That is PBE, a GGA functional, with Dudarev's U of 2.4 eV on V, 2.8 eV on Cr, 3.9 eV on Mn, 3.5 eV on Fe, 3.32 eV on Co, 6.2 eV on Ni, 4.38 eV on Mo and 6.2 eV on W. DFT starts from a learned potential's guess (PET-MAD or PET-OMat) where that lies near the starting structure, and from the starting structure too where the guess goes far. A few collinear magnetic orders are tried wherever a moment survives, and the relaxation keeps the starting symmetry unless such an order, or an order of the orbitals, lowers it. All this is at 0 K, for perfectly ordered crystals, without zero-point energy, spin–orbit coupling or long-range dispersion forces. Each U acts on the metal's d orbitals, made orthogonal to its neighbours' orbitals. The values are those that Wang et al. use (2021, Sci. Rep. 11, 15496), but we refitted V's, Cr's and Fe's to measured enthalpies, since theirs act on other orbitals and are too strong on these. With a U the d electrons can settle in several states. So where a magnetic ion's electrons have a choice of orbitals, or a magnet has little or no gap, the DFT code searches for the lowest state within the cell. Where its orbitals have less symmetry than the crystal, the atoms are free to follow.", "caveats": ["The U was chosen for oxides and halides, and favours moments. In our tests of r²SCAN+U the alloy FeAl, which has no magnetic order, got 2.7 μB on Fe."]}, "notes": ["The U was chosen for oxides and halides, and favours moments. In our tests of r²SCAN+U the alloy FeAl, which has no magnetic order, got 2.7 μB on Fe."], "caution": "Some of these results are doubtful; see the notes after them.", "structure": {"cell": {"a": 6.409, "b": 7.232, "c": 3.28}, "sites": [["Cr", "2a", 0, 0, 0], ["Sb", "4g", 0.164, 0.3636, 0]], "relaxed_in": "PBE+U (U = 2.8 eV on Cr)", "starting_structure": "a measured one from the Crystallography Open Database", "before_relaxation": {"space_group": "Pnnm", "cell": {"a": 6.027, "b": 6.874, "c": 3.272}, "sites": [["Cr", "2a", 0, 0, 0], ["Sb", "4g", 0.1764, 0.3638, 0]]}}, "values": {"volume_Å3_per_atom": 25.33, "density_g_per_cm3": 6.46, "band_gap_eV": 0.0, "magnetic_order": "antiferromagnetic", "net_spin_moment_μB_per_formula_unit": 0.0, "largest_atomic_spin_moment_μB": 3.82}, "measured": ["Measured at an unlisted temperature: a = 6.027 Å, b = 6.874 Å and c = 3.272 Å (Acta Chemica Scandinavica A 33, 469, 1979; COD 9012573). The relaxed volume is 12.2% larger. In the measured cell, the relaxed fractional coordinates put every atom within 0.08 Å of its measured place."], "notes_on_the_results": {"notes": ["Relaxed CrSb₂: space group Pnnm, 6 atoms in the primitive cell, 25.33 Å³ per atom, 6.46 g/cm³", "Neighbours: Cr has 6 Sb (2 at 2.83 and 4 at 2.88 Å) and 2 Cr at 3.28 Å. Sb has 3 Cr (1 at 2.83 and 2 at 2.88 Å) and 3 Sb (1 at 2.88 and 2 at 3.28 Å).", "Formation energy: not given, since in PBE+U it is measured from an energy of Cr fitted to oxides and halides, which may not hold here. In our tests in r²SCAN+U such fitted energies put FeS₂, MoS₂, VN, WC and NiAl 0.3 to 0.6 eV per atom above their measured enthalpies.", "Energy above competing phases: not given, for the same reason.", "Magnetism: antiferromagnetic, with no net moment. Spins are parallel out to 3.28 Å, and opposed in half of the Cr–Cr pairs at 5.10 Å and in all at 6.41 Å. The spins form alternating (110) layers, 4.8 Å apart. The moments within atomic spheres, whose radii are about 0.4 of each atom's shortest bond and so grow with it, are Cr ±3.81; Sb ±0.15 and ±0.04 μB.", "This is the lowest state found from 11 collinear starts. On the structure relaxed from parallel spins, rougher runs with fewer k-points give the states these energies in meV per Cr, by the share of Cr–Cr pairs that are opposed: this order (none at 3.29 Å, half at 5.09 Å, all at 6.37 Å and all at 7.23 Å), −61; all at 3.29 Å, half at 5.09 Å, none at 6.37 Å and all at 7.23 Å, −32; half at 3.29 Å, half at 5.09 Å, all at 6.37 Å and all at 7.23 Å, −11.7; all at 3.29 Å, half at 5.09 Å, all at 6.37 Å and all at 7.23 Å, −6.8; parallel, 0. With each relaxed and with the full k-points, this state lies 53 meV per Cr below parallel spins. The list leaves out further states, from −4.3 up.", "Occupations of the d shells' natural orbitals, out of 1 for each spin, with U = 2.8 eV on Cr: Cr, majority 0.98, 0.97 × 2, 0.84, 0.78 and minority 0.16, 0.12, 0.04, 0.03 × 2.", "These electrons may settle in several states, and this is the lowest that a search found in this cell.", "Band gap (PBE+U): none, so it is a metal. The density of states at the Fermi level, averaged over about 0.1 eV, is 0.32 per eV per atom."], "on_the_method": {"caveats": ["Formation energy: not given, since in PBE+U it is measured from an energy of Cr fitted to oxides and halides, which may not hold here. In our tests in r²SCAN+U such fitted energies put FeS₂, MoS₂, VN, WC and NiAl 0.3 to 0.6 eV per atom above their measured enthalpies."]}}, "run_times": {"this_calculation": ["PBE+U single point, 28 runs (spin-polarised): from 5 s (12 atoms, 20 k-points, light settings) to 57 s (12 atoms, 120 k-points, light settings) on 4 vCPUs, summing to 11 min.", "PBE+U single point, 4 runs (spin-polarised): from 9 s (12 atoms, 135 k-points, light settings) to 28 s (12 atoms, 288 k-points) on 16 vCPUs, summing to 85 s.", "PBE+U search for the lowest filling of the orbitals, 2 runs (spin-polarised, light settings): 5 s (12 atoms, 15 k-points) and 7 s (6 atoms, 45 k-points) on 4 vCPUs.", "PBE+U relaxation, 4 runs (spin-polarised): from 9 s (6 atoms, 270 k-points, 2 steps) to 74 s (6 atoms, 270 k-points, 8 steps) on 16 vCPUs, summing to 3.2 min.", "PBE+U single point with band energies (12 atoms, 288 k-points, bands at 218 k-points, spin-polarised): 45 s on 16 vCPUs (AMD EPYC).", "Together these used 2.2 vCPU-hours."]}}